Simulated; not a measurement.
{"conductor": "VSi2 (C40)", "space_group": "P6_222 (180)", "shape": "a free-standing (0001) film", "atoms_in_the_bare_cut's_repeat": "V2Si4", "nominal_thickness_nm_at_r²SCAN's_lattice": 0.42, "series": ["The (0001) films of VSi2 (C40)"], "about": "The ballistic conductance counts the channels that are open along the current, with the atoms at rest. It's the most that this perfect periodic structure could pass, with ideal contacts, and isn't a resistivity: a real line conducts far less once it's longer than a mean free path, and roughness can scatter its surface's states most.", "method": "Plane-wave PAW DFT in VASP, in r²SCAN, PBEsol and RPBE, at 450 eV, with the datasets Si and V_pv, about 15 Å of vacuum and no dipole correction. The structure is r²SCAN's, and in PBEsol and RPBE it's scaled evenly to that method's own bulk volume, without being relaxed again. The self-consistent run, which gives the work function, has a Gaussian smearing of 0.06 eV, and k-points that span 60 Å or more. In its fixed potential we took the bands and their slopes at 1191 k-points in r²SCAN, on a mesh that is 5 times as fine near the Fermi level. Our own script then continued each level linearly across its cell of that mesh, found the chemical potential at 300 K, and averaged the number of open channels over the electrons' energies. The bulk's values are calculated likewise, along the same direction. The nominal thickness is that of a layer that holds the conductor's atoms at the bulk's mean volume for an atom. The excess energy is at 0 K, over as much of the bulk crystal as its atoms make. 1 fΩ m² is 10⁻¹⁵ Ω m², and one quantum is 77.5 µS.", "structure_found_by": "It's a flat cut through the crystal. It keeps r²SCAN's bulk lattice along its plane, in the shortest repeat. PBEsol relaxed all its atoms, both as cut and from a shaken start with no symmetry. The shaken one ended 0.144 eV lower, and r²SCAN then relaxed that. Longer repeats and other packings weren't searched, so it needn't be the lowest form, and a real film might reconstruct or break up. r²SCAN's relaxation has 0.1 eV of smearing, and k-points that span 40 Å or more. With those it also tried a start with parallel moments and one with mixed signs. The cell is 0.101 eV lower with moments, so it was relaxed again with them, and the other methods start from those. Each method's final run also started from larger moments, whose state is taken, with no further relaxation, if it's over 3 meV lower. Another magnetic order may be lower still.", "tests": "Our sums gave free electrons' exact conductance within 1% in one, two and three dimensions, but they can miscount at a node or a small gap, usually upwards, unless the mesh there is very fine. Several metals' bulk conductances are within about 1% of those that a second code, our DFT code, gave by another method, and CoSi's and CuAl2's within 3%. A finer mesh moved most tested bulks' by at most about 1%. In seven films, of Cu, Ru, Mo, NiAl, MoP, CoSi and NbAs, a cutoff of 600 eV, 5 Å more vacuum, denser k-points or a finer mesh for the bands moved r²SCAN's conductance by at most 1.1%, its excess energy by 0.4% and its work function by 0.03 eV (0.7%). ", "lab_check": "The conductance hasn't been checked against measurements. The work functions missed our check, on 24 clean faces of ten elements, in films of 1.5 nm or more, against Derry, Kern and Worth's recommended values (as arXiv:1902.07811 quotes them). On average r²SCAN's were 0.28 eV (5.9%) off, PBEsol's 0.20 eV (4.2%) and RPBE's 0.41 eV (8.7%), mostly too low, where our mark was 5%. Their changes between faces were 38 to 43% off, against a mark of 35%, though about 89% had the right sign.", "doubts": ["Some of these results are doubtful; see the notes after them."], "results": {"r²SCAN": {"ballistic_conductance_along": {"[11-20]": {"in_quanta_of_2e2_over_h_per_nm_of_width": 1.19, "per_area_of_the_cross_section_per_fOhm_m2": 0.218, "the_bulk's_per_fOhm_m2": 0.408, "over_the_bulk's": 0.534, "quanta_with_the_chemical_potential_shifted_by_eV": {"-0.2": 0.979, "-0.1": 0.993, "+0.1": 1.57, "+0.2": 2.41}, "percent_in_the_up_spin": 50, "conductivity_over_the_bulk's_if_all_states_had_one_lifetime": 1.13}, "[10-10]": {"in_quanta_of_2e2_over_h_per_nm_of_width": 1.03, "per_area_of_the_cross_section_per_fOhm_m2": 0.19, "the_bulk's_per_fOhm_m2": 0.402, "over_the_bulk's": 0.473, "quanta_with_the_chemical_potential_shifted_by_eV": {"-0.2": 0.675, "-0.1": 0.746, "+0.1": 1.47, "+0.2": 2.26}, "percent_in_the_up_spin": 50, "conductivity_over_the_bulk's_if_all_states_had_one_lifetime": 0.837}}, "density_of_states_at_the_chemical_potential_per_eV_and_atom_of_the_conductor": 0.143, "the_bulk's_density_of_states": 0.635, "work_function_eV": 4.22, "excess_energy_eV_per_atom": 0.748, "excess_energy_per_nominal_surface_J_m2": 2.02, "moments_in_the_atoms'_spheres_muB": {"least": -1.88, "most": 1.88, "sum": 0.0}}, "PBEsol": {"lengths_scaled_by": 0.9987, "ballistic_conductance_along": {"[11-20]": {"in_quanta_of_2e2_over_h_per_nm_of_width": 2.53, "per_area_of_the_cross_section_per_fOhm_m2": 0.467, "the_bulk's_per_fOhm_m2": 0.43, "over_the_bulk's": 1.08, "quanta_with_the_chemical_potential_shifted_by_eV": {"-0.2": 2.79, "-0.1": 2.19, "+0.1": 3.01, "+0.2": 3.77}, "percent_in_the_up_spin": 50, "conductivity_over_the_bulk's_if_all_states_had_one_lifetime": 1.8}, "[10-10]": {"in_quanta_of_2e2_over_h_per_nm_of_width": 2.18, "per_area_of_the_cross_section_per_fOhm_m2": 0.402, "the_bulk's_per_fOhm_m2": 0.424, "over_the_bulk's": 0.947, "quanta_with_the_chemical_potential_shifted_by_eV": {"-0.2": 2.73, "-0.1": 2.06, "+0.1": 2.43, "+0.2": 2.91}, "percent_in_the_up_spin": 50, "conductivity_over_the_bulk's_if_all_states_had_one_lifetime": 1.39}}, "density_of_states_at_the_chemical_potential_per_eV_and_atom_of_the_conductor": 0.427, "the_bulk's_density_of_states": 0.719, "work_function_eV": 4.35, "excess_energy_eV_per_atom": 0.862, "excess_energy_per_nominal_surface_J_m2": 2.34, "moments_in_the_atoms'_spheres_muB": {"least": -1.23, "most": 1.23, "sum": 0.0}}, "RPBE": {"lengths_scaled_by": 1.0118, "ballistic_conductance_along": {"[11-20]": {"in_quanta_of_2e2_over_h_per_nm_of_width": 1.85, "per_area_of_the_cross_section_per_fOhm_m2": 0.336, "the_bulk's_per_fOhm_m2": 0.417, "over_the_bulk's": 0.806, "quanta_with_the_chemical_potential_shifted_by_eV": {"-0.2": 2.73, "-0.1": 2.03, "+0.1": 2.43, "+0.2": 2.95}, "percent_in_the_up_spin": 50, "conductivity_over_the_bulk's_if_all_states_had_one_lifetime": 1.76}, "[10-10]": {"in_quanta_of_2e2_over_h_per_nm_of_width": 1.68, "per_area_of_the_cross_section_per_fOhm_m2": 0.306, "the_bulk's_per_fOhm_m2": 0.41, "over_the_bulk's": 0.746, "quanta_with_the_chemical_potential_shifted_by_eV": {"-0.2": 2.51, "-0.1": 1.88, "+0.1": 2.17, "+0.2": 2.7}, "percent_in_the_up_spin": 50, "conductivity_over_the_bulk's_if_all_states_had_one_lifetime": 1.47}}, "density_of_states_at_the_chemical_potential_per_eV_and_atom_of_the_conductor": 0.268, "the_bulk's_density_of_states": 0.732, "work_function_eV": 4.19, "excess_energy_eV_per_atom": 0.71, "excess_energy_per_nominal_surface_J_m2": 1.87, "moments_in_the_atoms'_spheres_muB": {"least": -1.5, "most": 1.5, "sum": 0.0}}}, "agreement_on_the_conductance_per_area": {"[11-20]": {"range_across_methods_as_percent_of_their_mean": 73, "it_is": "above the bulk's in some methods, and below it in others"}, "[10-10]": {"range_across_methods_as_percent_of_their_mean": 71, "it_is": "below the bulk's in every method"}}, "inside_the_film": {"about": "In r²SCAN. The shares of the conductance along [11-20] weigh each state by its projections on the atoms' spheres, which favour d orbitals.", "layers": 2, "spacings_of_the_top_layers_in_the_bulk_and_here_A": [[2.107, 2.129]], "percent_of_the_conductance_by_layer_from_the_top": [["VSi2", 50.0], ["VSi2", 50.0]]}, "structure_in_r²SCAN": {"repeat_A": [[4.5326, 0.0, 0.0], [2.2663, 3.9254, 0.0]], "currents'_directions": {"[11-20]": [1.0, 0.0, 0.0], "[10-10]": [0.866, -0.5, 0.0]}, "atoms_A": [["Si", 6.761, 5.216, 7.399], ["Si", 2.312, 2.647, 7.399], ["V", 4.536, 3.932, 7.55], ["Si", 3.364, 3.247, 9.629], ["Si", 5.714, 4.604, 9.629], ["V", 1.14, 1.962, 9.478]], "their_moments_muB": [0.02, 0.02, -1.88, -0.02, -0.02, 1.88]}, "notes_on_the_results": {"doubts": ["It has moments in r²SCAN, unlike the bulk in these runs. r²SCAN tends to overestimate a metal's moments, so they may be too large or spurious."]}, "run_times": ["r²SCAN relaxation of a bulk crystal, in VASP, 2 runs (9 atoms): 75 to 182 s each on 16 vCPUs (AMD EPYC, Intel Xeon).", "r²SCAN bands of a bulk crystal, in VASP (9 atoms): 498 s on 32 vCPUs (AMD EPYC).", "PBEsol relaxation of a bulk crystal, in VASP, 2 runs (9 atoms): 41 to 96 s each on 16 vCPUs (AMD EPYC).", "PBEsol bands of a bulk crystal, in VASP (9 atoms): 171 s on 32 vCPUs (AMD EPYC).", "RPBE relaxation of a bulk crystal, in VASP, 2 runs (9 atoms): 20 to 122 s each on 16 vCPUs (AMD EPYC, Intel Xeon).", "RPBE bands of a bulk crystal, in VASP (9 atoms): 220 s on 32 vCPUs (AMD EPYC).", "PBEsol relaxation of a film, in VASP, 2 runs (6 atoms): 207 to 278 s each on 16 vCPUs (AMD EPYC).", "r²SCAN relaxation of a film, in VASP, 2 runs (6 atoms): 396 to 411 s each on 16 vCPUs (AMD EPYC).", "r²SCAN single point of a film, in VASP, 3 runs (6 atoms): 290 to 333 s each on 16 vCPUs (AMD EPYC, Intel Xeon).", "r²SCAN relaxation of a film, in VASP, which ended unfinished (6 atoms): 952 s on 16 vCPUs (AMD EPYC).", "r²SCAN bands of a film, in VASP (6 atoms): 5,226 s on 16 vCPUs (AMD EPYC).", "r²SCAN single point of a bulk crystal, in VASP (9 atoms): 181 s on 16 vCPUs (AMD EPYC).", "PBEsol bands of a film, in VASP (6 atoms): 2,329 s on 16 vCPUs (AMD EPYC).", "PBEsol single point of a film, in VASP (6 atoms): 115 s on 16 vCPUs (AMD EPYC).", "PBEsol single point of a bulk crystal, in VASP (9 atoms): 67 s on 16 vCPUs (AMD EPYC).", "RPBE bands of a film, in VASP (6 atoms): 1,393 s on 16 vCPUs (AMD EPYC).", "RPBE single point of a film, in VASP (6 atoms): 147 s on 16 vCPUs (AMD EPYC).", "RPBE single point of a bulk crystal, in VASP (9 atoms): 120 s on 16 vCPUs (Intel Xeon)."]}